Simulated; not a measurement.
{"film": "amorphous In–Zn oxide (In:Zn = 5:1)", "defect": "none", "method": "Plane-wave PAW DFT in VASP 6.6.1, with the potentials In_d, Ga_d_GW, Zn, O and H, at 450 eV, in a periodic amorphous cell of about 72 metal atoms, made self-consistent at the one k-point (¼, ¼, ¼). Each run begins with a rough one in PBEsol, which in a charged cell gives a BRMIX warning, as it starts from neutral atoms. Every run is a single point at a structure that r²SCAN relaxed in our DFT code, in a cell that a learned potential had quenched. r²SCAN and LAK are meta-GGAs, and HSE06 is a screened hybrid. A shift is a core electron's binding energy, as XPS sees it, less its element's mean in the perfect cell. An initial-state shift has no hole, and is that of the depth of r²SCAN's 1s level, for the metals too. A shift with the hole comes from the cost in total energy of taking an electron from one atom's O 1s, In 3d, Ga 2p or Zn 2p shell and out of the cell, while the valence electrons relax, without spin, and the atoms and the other core electrons are held. That cost less the 1s level's depth is set against its mean over eight O, or two atoms of that metal, drawn at random from the perfect cell, and the difference is added to the initial-state shift. So a cell's drawn atoms of one element have the same mean shift in every method, and the methods' agreement on the metals is partly by construction. The crystals were relaxed in r²SCAN in VASP, and then run likewise. In, Ga and Zn count as bonded to O within 2.65, 2.35 and 2.5 Å, and to H within 2.45, 2.2 and 2.25, and H to O within 1.3.", "film's_making": "The film is modelled by 7 cubic, periodic and stoichiometric cells of 174 atoms, with no surface and no hydrogen of their own. A learned potential cooled each from a melt, at 30 K/ps from 1,900 to 700 K, at no pressure. Most compositions were cooled more slowly, but those like this one then tend to crystallise. 1 more of this film's cells was dropped for beginning to crystallise. r²SCAN relaxed the cells to zero pressure, though a cube keeps a shear stress of about 1 GPa, and aged them: it put a vacancy (neutral, and +2) or a proton at each O, or a hydride beside each metal atom, relaxed, undid that and relaxed again, and kept any form that was over 0.04 eV lower with no O–O or metal–metal bond. A wider search can still find lower ones. A sputtered or ALD film isn't made so, and its structure may differ.", "known_errors": "An initial-state shift can have the wrong sign beside a defect: in our first 450 or so defects, r²SCAN's hole added 0.4 to 1.0 eV at a hydroxyl, and took 0.3 to 1.0 eV from a metal with trapped electrons, 0.2 ± 0.1 from a hydride's metal and 0.1 ± 0.2 from an O beside a vacancy. Beside a charged defect that was alone, with no free carriers, the shifts would be roughly 0.2 eV higher for each positive charge and lower for each negative one, which can be 100% of them, and that isn't added. The few drawn atoms leave the zero of the shifts with a hole unsure by about 0.04 eV, or 8% of a shift of 0.5 eV. In five defects' cells, a cutoff of 600 eV or four k-points moved r²SCAN's shifts by at most 0.01 eV, or 2% of their mean size. Between gases, such shifts were within about 5% of those of PySCF with all electrons, though each metal had only two or three gases. No larger cell was tried, and no second code has repeated a film.", "lab_check": "Against hydroxyls' measured O 1s shifts in eight crystalline hydroxides and oxyhydroxides, r²SCAN's were 14% (0.16 eV) off on average, mostly too small, which passes our bar of 25%. LAK's and HSE06's were 12% off. In amorphous InGaZnO₄, ZnGa₂O₄ and ZnAl₂O₄, seven separations of O 1s from a metal's line, less the same in that metal's own oxide, were 92% (0.23 eV) off in r²SCAN, which misses that bar, though the sources themselves scatter by 0.1 to 0.3 eV. The shifts of metal–metal bonds in GaSe and InSe had the right sign and were 33% too small, but are too few for a test. No shift at a vacancy or a hydride was checked.", "series": "XPS shifts: perfect cells of amorphous In–Zn oxide (In:Zn = 5:1)", "cell": {"name": "cell 7", "atoms": "In60 Zn12 O102", "side_Å": 13.26, "film's_density_g/cm³": 6.63}, "atoms": [{"line": "In 3d of atom 34", "neighbours": "O at 2.05, 2.07, 2.09, 2.24 and 2.47 Å; nearest metal In at 3.13 Å", "initial-state_shift_in_r²SCAN_eV": 0.3, "shift_with_the_hole_eV": {"r²SCAN": 0.28, "LAK": 0.28, "HSE06": 0.31}}, {"line": "In 3d of atom 40", "neighbours": "O at 2.12, 2.15, 2.19, 2.20, 2.22 and 2.26 Å; nearest metal Zn at 2.89 Å", "initial-state_shift_in_r²SCAN_eV": -0.33, "shift_with_the_hole_eV": {"r²SCAN": -0.31, "LAK": -0.31, "HSE06": -0.34}}, {"line": "Zn 2p of atom 69", "neighbours": "O at 1.93, 1.99, 2.01 and 2.05 Å; nearest metal In at 3.07 Å", "initial-state_shift_in_r²SCAN_eV": 0.19, "shift_with_the_hole_eV": {"r²SCAN": 0.21, "LAK": 0.21, "HSE06": 0.22}}, {"line": "Zn 2p of atom 71", "neighbours": "O at 1.95, 1.96, 2.02 and 2.05 Å; nearest metal Zn at 3.10 Å", "initial-state_shift_in_r²SCAN_eV": 0.03, "shift_with_the_hole_eV": {"r²SCAN": 0.02, "LAK": 0.02, "HSE06": 0.01}}, {"line": "O 1s of atom 81", "neighbours_(and_how_many_O_each_metal_has)": "In at 2.12 Å (5 O), In at 2.12 Å (6 O), In at 2.18 Å (6 O), Zn at 2.32 Å (5 O)", "initial-state_shift_in_r²SCAN_eV": -0.24, "shift_with_the_hole_eV": {"r²SCAN": -0.28, "LAK": -0.28, "HSE06": -0.28}}, {"line": "O 1s of atom 89", "neighbours_(and_how_many_O_each_metal_has)": "In at 2.08 Å (6 O), In at 2.17 Å (6 O), In at 2.28 Å (5 O), In at 2.29 Å (6 O)", "initial-state_shift_in_r²SCAN_eV": 0.18, "shift_with_the_hole_eV": {"r²SCAN": 0.12, "LAK": 0.14, "HSE06": 0.12}}, {"line": "O 1s of atom 92", "neighbours_(and_how_many_O_each_metal_has)": "In at 2.13 Å (5 O), In at 2.21 Å (5 O), In at 2.22 Å (6 O), In at 2.23 Å (6 O)", "initial-state_shift_in_r²SCAN_eV": 0.03, "shift_with_the_hole_eV": {"r²SCAN": -0.05, "LAK": -0.06, "HSE06": -0.05}}, {"line": "O 1s of atom 112", "neighbours_(and_how_many_O_each_metal_has)": "In at 2.07 Å (5 O), In at 2.09 Å (5 O), In at 2.12 Å (5 O)", "initial-state_shift_in_r²SCAN_eV": 0.07, "shift_with_the_hole_eV": {"r²SCAN": 0.14, "LAK": 0.19, "HSE06": 0.17}}, {"line": "O 1s of atom 119", "neighbours_(and_how_many_O_each_metal_has)": "Zn at 1.94 Å (4 O), In at 2.05 Å (5 O), In at 2.20 Å (6 O), In at 2.27 Å (6 O)", "initial-state_shift_in_r²SCAN_eV": -0.06, "shift_with_the_hole_eV": {"r²SCAN": 0.0, "LAK": -0.03, "HSE06": 0.0}}, {"line": "O 1s of atom 127", "neighbours_(and_how_many_O_each_metal_has)": "In at 2.07 Å (5 O), In at 2.13 Å (5 O), In at 2.13 Å (5 O), In at 2.22 Å (5 O)", "initial-state_shift_in_r²SCAN_eV": 0.28, "shift_with_the_hole_eV": {"r²SCAN": 0.36, "LAK": 0.35, "HSE06": 0.38}}, {"line": "O 1s of atom 128", "neighbours_(and_how_many_O_each_metal_has)": "In at 2.10 Å (5 O), In at 2.13 Å (6 O), Zn at 2.14 Å (5 O), In at 2.18 Å (5 O)", "initial-state_shift_in_r²SCAN_eV": -0.44, "shift_with_the_hole_eV": {"r²SCAN": -0.44, "LAK": -0.45, "HSE06": -0.45}}, {"line": "O 1s of atom 144", "neighbours_(and_how_many_O_each_metal_has)": "Zn at 1.98 Å (5 O), Zn at 2.02 Å (4 O), In at 2.11 Å (6 O), In at 2.40 Å (6 O)", "initial-state_shift_in_r²SCAN_eV": -0.12, "shift_with_the_hole_eV": {"r²SCAN": -0.16, "LAK": -0.17, "HSE06": -0.2}}], "initial-state_shifts_of_all_its_atoms_in_r²SCAN_eV": {"In": {"atoms": 60, "standard_deviation": 0.25, "least": -0.58, "most": 0.74, "mean_by_neighbours,_where_three_or_more_have_them": {"the 30 with 5 O": 0.08, "the 28 with 6 O": -0.09}}, "Zn": {"atoms": 12, "standard_deviation": 0.23, "least": -0.57, "most": 0.37, "mean_by_neighbours,_where_three_or_more_have_them": {"the 8 with 4 O": 0.09, "the 4 with 5 O": -0.17}}, "O": {"atoms": 102, "standard_deviation": 0.3, "least": -0.85, "most": 0.73, "mean_by_neighbours,_where_three_or_more_have_them": {"the 6 with In2Zn": -0.2, "the 8 with In2Zn2": 0.18, "the 22 with In3": -0.22, "the 26 with In3Zn": -0.02, "the 38 with In4": 0.15}}}, "mean_binding_energy_of_O_1s_less_a_metal_line's,_less_the_same_in_its_crystalline_oxide_eV": {"In 3d, against In₂O₃": {"r²SCAN": -0.12, "LAK": -0.14, "HSE06": -0.14}, "Zn 2p, against ZnO": {"r²SCAN": -0.55, "LAK": -0.55, "HSE06": -0.51}}, "mean_seconds_for_one_hole_on_16_vCPUs,_with_the_last_two_starting_from_r²SCAN's_orbitals": {"the start in PBEsol": 347, "r²SCAN": 406, "LAK": 607, "HSE06": 2713}, "run_times": ["r²SCAN ground state, with core levels and field gradients, in VASP (174 atoms): 468 s on 16 vCPUs (Intel Xeon).", "single points with a core hole in r²SCAN, then LAK, then HSE06, in VASP, 12 runs (174 atoms): 2,495 to 5,951 s each on 16 vCPUs (AMD EPYC, Intel Xeon).", "LAK ground state, with core levels and field gradients, in VASP (174 atoms): 788 s on 16 vCPUs (Intel Xeon).", "HSE06 ground state, with core levels and field gradients, in VASP (174 atoms): 3,149 s on 16 vCPUs (AMD EPYC)."]}